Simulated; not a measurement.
{"material": "amorphous SiO₂/largely crystalline HfO₂ with an oxide layer of 75% Sr and 25% B", "family": "dipole layers between amorphous silica and largely crystalline hafnia", "design": {"dopant": "B", "codopant": "Sr", "share": 75}, "added_cations_1e14_per_cm2": {"B": 1.81, "Sr": 5.44}, "method": "Learned potentials made this structure. NEP89 quenched the two films, and PET-MAD relaxed them, and then, with every mass set to 25 u, melted the middle of the stack at 5000 K, held it at 3200 K for 4.5 ps, cooled it to 1400 K in 9 ps and then to 100 K, and relaxed it. r²SCAN at 500 eV (PAW, Γ point, dipole correction) then relaxed it for up to 12 steps, towards 0.12 eV/Å. Atoms tagged 0 stayed where the potentials put them, and those tagged 2 moved as one body. The undoped stacks' and crystalline oxides' values were calculated beforehand in the DFT code, with the same PAW files. A threshold shift is the vacuum step of a blank, which is the same stack with a layer of HfO₂, less this stack's.", "check_against_measurements": "This method missed its check: for six elements, differences between mean shifts were 0.32 V off, where 0.25 was allowed and predicting no change gives 0.44. That supports a large change's direction, and not its size. The other quantities are unchecked. No measured shift was compared for B. Measured with Sr alone, in other stacks: the most negative of five caps of unknown dose (Kirsch et al., Applied Physics Letters, 2008), whose shifts were 0.25 to 0.6 V in size (Sivasubramani et al., VLSI Symposium 2007).", "limits": "There is no silicon channel, gate metal or fixed charge, and the layer was put at the interface by hand. The potentials have no explicit long-range electrostatics. PET-MAD's energies favour large dipoles more than r²SCAN's do, so it probably exaggerates differences between layers. The slab's free faces can set its gap. The melt's height is fixed by an assumed volume for each oxide, which the added thickness mostly repeats.", "note": "This is one small glass. Its step scatters from glass to glass by 0.6 to 1.2 V, depending on the layer, so only the mean of many is a prediction. A state's shares are as the DFT code divides it among the atoms, and another division would give other shares.", "zero_of_the_shifts": "The blank only adds HfO₂ to HfO₂, which should shift nothing, yet its vacuum step lies 0.26 ± 0.05 V from that of the stack with no layer, for an unknown cause. So the zero of these shifts is unsure by about that much, and those from the blank were mostly more negative than the measured ones.", "threshold_shift_of_all_cells_V": {"mean": -0.932, "standard_error": 0.089, "cells": 127, "mean_from_the_stack_with_no_layer": -0.661}, "r2SCAN": {"vacuum_step_hafnia_less_silica_eV": 0.117, "slab_gap_eV": 3.928, "highest_filled_state_shares": {"O": 0.95, "Si": 0.0, "Hf": 0.05, "Sr": 0.0, "B": 0.0}, "lowest_empty_state_shares": {"O": 0.66, "Si": 0.22, "Hf": 0.04, "Sr": 0.07, "B": 0.01}, "threshold_shift_V": -1.486, "largest_force_left_eV_per_angstrom": 0.119, "dopants": {"B": {"effective_coordination_number": 2.98, "oxygen_bond_angstrom": 1.372, "share_of_its_oxygens_on_Si": 0.17, "share_of_its_oxygens_on_Hf": 0.67}, "Sr": {"effective_coordination_number": 5.57, "oxygen_bond_angstrom": 2.53, "share_of_its_oxygens_on_Si": 0.41, "share_of_its_oxygens_on_Hf": 0.66}}, "Si_O_Si_bridges": 44, "oxygens_on_one_Si": 8, "O_O_bonds": 0}, "structure_from_the_learned_potentials": {"cell_angstrom": [10.5, 10.5, 29.0], "elements": "O O Si O O O O Si Si O O Si O O O Si O O Si Si Si O O Si O O O Si O O Si Si O O O O O Si Si O O O Si Si O O Si O O Si O O O O O O O O O Si O Si Si O O O O Si Si O O Si Hf O O O Hf Hf O O O Hf O Hf O Hf Hf O O Hf Hf O O O O Hf O O O O Hf Hf O Hf Hf O O O O O O O O O Hf Hf Hf Hf O O O O O Hf O O Hf O O O O Hf O O O Hf Hf O O O Hf O O O Sr B Sr Sr O O O Sr Sr O O O Sr O O B O", "tags": "10001011101011000110110111110011001110110101000100010101111001010000100011221212111121222222212221121212211211221112122212211111111212221122122111111111111111111", "positions_angstrom": [[2.742, 4.154, 13.895], [0.514, 7.755, 8.073], [7.578, 5.099, 6.111], [5.448, 2.96, 7.466], [0.02, 10.428, 11.135], [6.96, 9.418, 5.894], [9.327, 8.063, 12.198], [6.75, 6.08, 12.448], [2.592, 0.577, 9.496], [1.35, 4.02, 5.527], [1.321, 9.812, 13.354], [0.034, 3.964, 6.511], [1.27, 1.558, 9.52], [7.575, 2.047, 12.771], [3.249, 5.728, 5.757], [6.077, 6.374, 8.365], [7.47, 6.648, 5.538], [9.834, 6.516, 9.809], [10.302, 1.144, 10.06], [3.808, 7.034, 6.521], [5.484, 3.572, 11.117], [5.58, 2.632, 14.713], [5.039, 7.69, 5.692], [6.006, 1.8, 13.416], [2.373, 5.849, 12.236], [8.102, 8.648, 9.91], [6.948, 3.198, 10.466], [5.326, 7.771, 10.767], [6.71, 7.757, 7.798], [0.316, 5.029, 7.703], [7.017, 9.898, 9.602], [1.381, 9.708, 11.75], [4.504, 6.445, 7.895], [2.979, 3.756, 7.598], [8.713, 7.269, 17.87], [2.641, 0.008, 11.042], [8.022, 6.101, 11.435], [4.164, 3.02, 8.422], [8.864, 7.41, 10.792], [9.424, 2.263, 10.84], [4.05, 3.232, 5.274], [1.89, 6.081, 9.627], [5.555, 2.891, 5.859], [1.134, 10.403, 14.905], [9.461, 0.794, 8.705], [3.743, 1.508, 8.831], [9.966, 0.881, 7.176], [7.478, 0.521, 10.717], [0.534, 10.145, 6.863], [2.902, 4.169, 6.007], [2.411, 9.718, 8.602], [6.01, 6.528, 9.938], [6.595, 4.036, 5.347], [5.097, 2.332, 12.098], [0.008, 2.388, 6.899], [10.02, 0.021, 15.212], [5.614, 9.222, 10.107], [3.765, 7.525, 10.781], [1.396, 8.151, 11.309], [0.559, 6.25, 8.714], [9.084, 4.483, 5.946], [7.845, 2.062, 11.16], [1.488, 8.949, 7.517], [4.494, 3.784, 9.844], [8.576, 0.774, 6.366], [6.12, 1.372, 5.684], [6.996, 5.216, 7.647], [7.029, 0.372, 6.62], [2.328, 6.864, 10.986], [2.605, 8.134, 6.631], [6.599, 0.377, 8.244], [6.583, 7.89, 6.174], [6.802, 2.015, 18.463], [5.44, 8.988, 19.736], [6.531, 5.555, 23.718], [1.612, 0.307, 21.912], [1.589, 5.339, 17.464], [2.723, 9.054, 22.193], [0.211, 5.116, 18.995], [9.388, 3.805, 21.713], [1.084, 7.229, 18.001], [0.949, 3.344, 14.86], [9.606, 2.676, 14.946], [9.414, 3.721, 19.627], [4.088, 2.057, 23.682], [1.789, 9.141, 18.09], [0.136, 0.303, 23.299], [4.142, 0.308, 21.718], [9.337, 2.056, 23.673], [2.726, 2.056, 22.202], [7.973, 5.554, 22.19], [9.336, 5.559, 23.669], [6.532, 9.05, 23.718], [0.253, 9.024, 19.512], [1.28, 2.055, 23.726], [5.387, 0.301, 23.302], [4.139, 3.804, 21.718], [0.463, 0.409, 17.866], [5.993, 0.241, 13.796], [6.858, 3.802, 21.911], [4.271, 7.325, 19.69], [5.386, 7.302, 23.296], [2.981, 2.045, 20.128], [5.386, 3.803, 23.303], [7.974, 2.054, 22.195], [5.668, 3.555, 17.888], [2.85, 3.75, 18.124], [1.609, 3.805, 21.912], [3.01, 5.619, 20.062], [5.649, 0.49, 17.832], [9.386, 7.303, 21.706], [6.859, 0.303, 21.908], [3.705, 7.979, 17.76], [0.675, 5.188, 15.721], [9.535, 0.154, 19.6], [0.134, 3.804, 23.301], [9.662, 1.625, 16.644], [2.723, 5.556, 22.196], [1.278, 5.557, 23.72], [9.39, 0.308, 21.711], [8.265, 9.162, 20.045], [4.137, 7.302, 21.712], [6.531, 2.051, 23.722], [4.426, 0.243, 19.603], [0.755, 2.9, 16.971], [0.198, 2.108, 19.738], [1.795, 1.991, 18.526], [8.372, 5.473, 20.019], [8.356, 0.552, 17.849], [8.137, 2.008, 20.088], [3.042, 0.428, 18.054], [0.134, 7.304, 23.293], [2.874, 9.089, 19.975], [1.605, 7.305, 21.901], [4.089, 9.052, 23.668], [7.973, 9.053, 22.188], [4.364, 3.962, 19.519], [3.339, 5.984, 16.54], [6.857, 7.304, 21.9], [1.28, 9.051, 23.718], [9.83, 7.112, 19.384], [9.338, 9.055, 23.663], [4.087, 5.557, 23.673], [1.934, 9.481, 15.963], [4.276, 0.676, 15.763], [4.207, 6.992, 16.886], [8.371, 10.075, 13.222], [6.983, 8.926, 17.906], [5.975, 7.538, 12.24], [8.534, 3.193, 17.785], [1.816, 1.41, 14.898], [9.627, 6.116, 13.802], [7.161, 5.444, 17.665], [5.511, 6.982, 16.532], [0.613, 4.389, 13.028], [7.19, 5.874, 13.961], [4.894, 4.914, 14.836], [5.441, 5.75, 19.356], [5.646, 4.892, 12.073], [1.933, 4.781, 12.997], [5.45, 2.046, 19.941]]}, "structure_after_r2SCAN": {"cell_angstrom": [10.5, 10.5, 29.0], "elements": "O O Si O O O O Si Si O O Si O O O Si O O Si Si Si O O Si O O O Si O O Si Si O O O O O Si Si O O O Si Si O O Si O O Si O O O O O O O O O Si O Si Si O O O O Si Si O O Si Hf O O O Hf Hf O O O Hf O Hf O Hf Hf O O Hf Hf O O O O Hf O O O O Hf Hf O Hf Hf O O O O O O O O O Hf Hf Hf Hf O O O O O Hf O O Hf O O O O Hf O O O Hf Hf O O O Hf O O O Sr B Sr Sr O O O Sr Sr O O O Sr O O B O", "tags": "10001011101011000110110111110011001110110101000100010101111001010000100011221212111121222222212221121212211211221112122212211111111212221122122111111111111111111", "positions_angstrom": [[3.008, 4.28, 13.644], [0.514, 7.755, 8.073], [7.578, 5.099, 6.111], [5.448, 2.96, 7.466], [0.012, 10.433, 11.026], [6.96, 9.418, 5.894], [9.409, 8.037, 12.145], [6.705, 6.084, 12.439], [2.592, 0.589, 9.472], [1.35, 4.02, 5.527], [1.274, 9.822, 13.199], [0.034, 3.964, 6.511], [1.284, 1.586, 9.452], [7.644, 2.094, 12.707], [3.249, 5.728, 5.757], [6.077, 6.374, 8.365], [7.47, 6.648, 5.538], [9.824, 6.47, 9.783], [10.327, 1.193, 10.02], [3.808, 7.034, 6.521], [5.536, 3.559, 11.061], [5.626, 2.533, 14.598], [5.039, 7.69, 5.692], [6.08, 1.754, 13.289], [2.81, 6.031, 12.052], [8.179, 8.666, 9.87], [7.001, 3.224, 10.385], [5.35, 7.826, 10.729], [6.71, 7.757, 7.798], [0.316, 5.029, 7.703], [7.106, 9.933, 9.599], [1.37, 9.708, 11.621], [4.504, 6.445, 7.895], [2.979, 3.756, 7.598], [8.872, 7.713, 17.373], [2.646, 0.046, 11.008], [7.989, 6.148, 11.431], [4.164, 3.02, 8.422], [8.888, 7.4, 10.765], [9.5, 2.351, 10.786], [4.05, 3.232, 5.274], [1.929, 6.093, 9.552], [5.555, 2.891, 5.859], [1.108, 10.658, 14.604], [9.461, 0.794, 8.705], [3.743, 1.508, 8.831], [9.966, 0.881, 7.176], [7.602, 0.572, 10.667], [0.534, 10.145, 6.863], [2.902, 4.169, 6.007], [2.411, 9.718, 8.602], [6.025, 6.555, 9.93], [6.595, 4.036, 5.347], [5.168, 2.269, 11.974], [0.008, 2.388, 6.899], [10.007, 0.392, 14.854], [5.734, 9.29, 10.166], [3.795, 7.754, 10.465], [1.412, 8.166, 11.154], [0.559, 6.25, 8.714], [9.084, 4.483, 5.946], [7.923, 2.126, 11.107], [1.488, 8.949, 7.517], [4.517, 3.797, 9.814], [8.576, 0.774, 6.366], [6.12, 1.372, 5.684], [6.996, 5.216, 7.647], [7.029, 0.372, 6.62], [2.452, 6.975, 10.815], [2.605, 8.134, 6.631], [6.599, 0.377, 8.244], [6.583, 7.89, 6.174], [6.842, 2.441, 17.917], [5.525, 9.403, 19.278], [6.593, 5.989, 23.209], [1.674, 0.741, 21.403], [1.792, 5.774, 17.112], [2.785, 9.488, 21.685], [0.304, 5.483, 18.513], [9.451, 4.239, 21.204], [1.213, 7.628, 17.656], [1.205, 3.59, 14.512], [9.773, 3.162, 14.474], [9.473, 4.133, 19.136], [4.151, 2.491, 23.173], [1.81, 9.55, 17.742], [0.199, 0.738, 22.79], [4.204, 0.742, 21.209], [9.4, 2.49, 23.164], [2.788, 2.491, 21.694], [8.035, 5.988, 21.681], [9.398, 5.994, 23.16], [6.595, 9.484, 23.209], [0.292, 9.435, 19.123], [1.342, 2.489, 23.217], [5.45, 0.735, 22.794], [4.202, 4.238, 21.21], [0.482, 0.805, 17.449], [6.099, 0.181, 13.588], [6.92, 4.236, 21.402], [4.374, 7.756, 19.194], [5.448, 7.736, 22.787], [3.073, 2.497, 19.635], [5.449, 4.237, 22.795], [8.037, 2.488, 21.687], [5.748, 4.031, 17.333], [2.973, 4.098, 17.588], [1.671, 4.239, 21.404], [3.062, 6.034, 19.474], [5.699, 0.872, 17.391], [9.449, 7.738, 21.198], [6.921, 0.737, 21.4], [3.815, 8.532, 17.263], [0.95, 5.494, 15.357], [9.564, 0.585, 19.115], [0.196, 4.239, 22.792], [9.687, 2.073, 16.175], [2.785, 5.99, 21.687], [1.341, 5.991, 23.211], [9.453, 0.742, 21.202], [8.3, 9.612, 19.54], [4.199, 7.736, 21.203], [6.594, 2.485, 23.213], [4.512, 0.656, 19.129], [0.842, 3.198, 16.515], [0.256, 2.539, 19.276], [1.853, 2.373, 18.083], [8.459, 5.912, 19.5], [8.38, 0.99, 17.344], [8.181, 2.443, 19.557], [3.083, 0.812, 17.623], [0.196, 7.738, 22.784], [2.965, 9.505, 19.523], [1.668, 7.739, 21.392], [4.151, 9.486, 23.16], [8.035, 9.487, 21.679], [4.448, 4.382, 19.026], [3.547, 6.436, 16.202], [6.919, 7.738, 21.392], [1.343, 9.485, 23.209], [9.931, 7.505, 18.929], [9.4, 9.489, 23.155], [4.15, 5.991, 23.165], [1.901, 9.753, 15.663], [4.264, 0.486, 15.427], [4.363, 7.507, 16.457], [8.445, 10.047, 13.067], [7.087, 9.354, 17.44], [5.876, 7.51, 12.228], [8.599, 3.633, 17.259], [1.873, 1.6, 14.476], [9.633, 5.984, 13.683], [7.281, 5.937, 17.21], [5.677, 7.548, 16.152], [0.927, 4.674, 12.686], [7.161, 5.863, 13.947], [4.995, 4.819, 14.932], [5.537, 6.165, 18.912], [5.688, 4.852, 12.027], [2.257, 4.992, 12.75], [5.527, 2.511, 19.407]]}, "run_times": ["melt and quench of 2 cells with the learned potential PET-MAD, 64 runs (161 atoms): 2,542 to 6,473 s each on 4 vCPUs (AMD EPYC, Intel Xeon).", "r²SCAN relaxation, 127 runs (161 atoms): 115 to 875 s each on 16 vCPUs (AMD EPYC, Intel Xeon).", "HSE06 single point, 4 runs (161 atoms): 391 to 465 s each on 16 vCPUs (AMD EPYC)."]}